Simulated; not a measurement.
{"formula": "BaPd2", "space_group": "Fd-3m", "property": "surface energy and work function", "of": {"face": "(1 1 0)", "termination": "half a plane of Pd, with BaPd at 1.42 Å beneath it as cut"}, "method": {"name": "r²SCAN on a slab", "program": "dft", "known_error": "In our r²SCAN tests, work functions were 0.2 eV too low on average and up to 0.7 (37 faces of 16 crystals), and five elements' mean surface energies within 21% of measurement; compounds' are untested."}, "notes": ["Those differ slightly, which adds to the error of any difference between the runs, and can by itself fail a check.", "The surface stress is rough: in our test on one face of a metal, it went from 0.8 to 1.9 N/m with the mesh and the thickness.", "The cut leaves half of one plane on each side, and a face that ends in a whole plane can have very different values.", "The cut breaks 30.8 Ba–Pd (3.32 Å), 13.2 Pd–Pd (2.83 Å) and 4.4 Ba–Ba (3.47 Å) bonds per nm², for the two new faces together.", "The slab is bare and stoichiometric. A learned potential (PET-OMat) chose its cut and starting positions, from which r²SCAN relaxed it. A reconstruction may have been missed, and no other thickness was tried."], "values": {"surface_energy_J_per_m2": 1.01, "work_function_eV": 2.97, "tensile_surface_stress_averaged_over_directions_N_per_m": 0.8, "outer_atoms_move_out_from_slab_middle_A": {"Pd": -0.23}}, "structure": {"origin_choice": 2, "cell": {"a": 8.013}, "sites": [["Ba", "8a", 0.125, 0.125, 0.125], ["Pd", "16d", 0.5, 0.5, 0.5]], "relaxed_in": "r²SCAN", "starting_structure": "a calculated one from the Materials Project", "slab": {"atoms": 30, "thickness_A": 14.2, "surface_cell": {"a": 5.67, "b": 8.01, "gamma": 90.0}}}, "ground_state": {"method": "r²SCAN", "program": "dft", "energy_above_hull_meV_per_atom": 0, "magnetic_order": "none"}, "notes_on_the_results": {"notes": ["Another cut of this face gives 1.05 J/m², as the mean of its two sides."]}, "run_times": {"this_property": ["The learned potential PET-OMat, first guess at the structure, which DFT may not use (6 atoms): 9 s on 4 vCPUs (AMD EPYC).", "The learned potential PET-OMat, screening and relaxations of candidate slabs, 3 runs (at most 112 atoms): from 36 s (1 face) to 1.9 min (7 faces) on 16 vCPUs, summing to 3.4 min.", "r²SCAN relaxation in a fixed cell (18 atoms, 49 k-points, cell with vacuum, 4 steps): 74 s on 16 vCPUs (AMD EPYC).", "r²SCAN single point (18 atoms, 100 k-points, cell with vacuum): 40 s on 16 vCPUs (AMD EPYC).", "r²SCAN single point, 3 runs (6 atoms): from 61 s (1,500 k-points) to 1.8 min (1,610 k-points) on 4 vCPUs (AMD EPYC), summing to 4.0 min.", "r²SCAN single point, 9 runs: from 25 s (12 atoms, 833 k-points) to 92 s (48 atoms, 50 k-points, cell with vacuum) on 16 vCPUs (AMD EPYC), summing to 9.1 min.", "r²SCAN relaxation in a fixed cell, 6 runs (cell with vacuum): from 45 s (24 atoms, 49 k-points, 4 steps) to 1.7 min (48 atoms, 28 k-points, 4 steps) on 16 vCPUs (AMD EPYC), summing to 6.5 min.", "Together these used 5.9 vCPU-hours.", "These runs were for 7 cuts of its faces together."]}}